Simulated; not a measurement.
{"formula": "K2HfZr2S6", "space_group": "C2/m", "property": "band gap", "method": {"name": "HSE06, without phonons or spin–orbit coupling", "program": "dft", "known_error": "In our tests HSE06 closed several narrow gaps, of up to 0.3 eV, and an optical one of 0.75 eV. A zero can also be false where the real crystal has a lower symmetry."}, "notes": ["The calculation keeps the crystal's symmetry, so it could miss a gap that needs orbitals or charges to order, or atoms to pair."], "structure": {"cell": {"a": 6.372, "b": 11.013, "c": 7.887, "beta": 105.77}, "sites": [["K", "4g", 0, 0.168, 0], ["Hf", "2c", 0, 0, 0.5], ["Zr", "4h", 0, 0.3335, 0.5], ["S", "4i", 0.2633, 0, 0.3035], ["S", "8j", 0.2315, 0.1635, 0.6965]], "relaxed_in": "r²SCAN", "starting_structure": "a calculated one from the Alexandria database"}, "values": {"band_gap_eV": 0.0}, "ground_state": {"method": "r²SCAN", "program": "dft", "energy_above_hull_meV_per_atom": 0, "band_gap_eV": 0.0, "band_gap_with_spin_orbit_eV": 0.0, "magnetic_order": "none"}, "run_times": {"this_property": ["HSE06 single point with band energies (11 atoms, 63 k-points, bands at 7 k-points): 12 s on 16 vCPUs (AMD EPYC)."]}}